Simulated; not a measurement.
{"formula": "InAlSb2", "space_group": "I-42d", "property": "point defect", "of": {"defect": "Ce on In's site"}, "method": {"name": "r²SCAN+rVV10 supercell at one k-point, searched from several starting structures in PBEsol, corrected for its size, and set against HSE06's band edges", "program": "VASP 6.6.1, with our DFT code for the band edges and the permittivity, our DFT code for the search for higher spins, and pydefect 0.10.1 for the correction", "known_error": "Levels of a 4f shell weren't checked against measurement, but in r²SCAN Eu's lay 1.1 and 2.9 eV nearer the valence band, in two crystals, than an empirical model of spectra puts them; formation energies were 0.5 eV off for Schottky and Frenkel pairs, nearly all in halides, and a like calculation of neutral oxygen vacancies was 0.8 eV off."}, "notes": ["Charges from +2 to −3 were calculated, in a supercell of 48 atoms whose images lie 11.8 Å apart. There, at one mean-value k-point, away from Γ, VASP relaxed 23 defect structures with PBEsol, and then, with r²SCAN+rVV10, the best at each charge that the defect held. A relaxation stops, often at its first step in the second functional, once it is predicted to gain under 4 meV more in the first or 8 meV in the second, and that gain is counted. One that runs out of steps may have up to 50 meV left. The size correction (after Kumagai and Oba) uses a static permittivity of 13.6 to 13.8 by axis.", "Where Ce has a partly filled d or f shell, its levels are less sure, since r²SCAN misplaces such a shell. Spin–orbit coupling is left out, though it is strong in the f shell of Ce.", "The remaining notes are on the crystal's structure and ground state.", "Without spin–orbit coupling, a narrow gap in r²SCAN+rVV10 of a compound of Sb, Te, Hg or Tl can be too wide as well as too narrow.", "With spin–orbit coupling a gap in r²SCAN+rVV10 is usually too narrow, so it needn't be nearer the real one than the gap without."], "values": {"host_band_gap_eV": 1.33, "stable_charges": null, "transition_levels": [{"charges": "+1/0", "above_valence_band_eV": null, "below_conduction_band_eV": null}], "formation_energy_with_fermi_level_at_valence_band_top_eV": {"+1": 2.24, "0": 2.24, "-1": 3.59, "-2": 5.29, "-3": 7.16}, "formation_energy_with_fermi_level_in_mid_gap_eV": 2.24, "growth_for_these_energies": {"favours_the_defect": "most", "chemical_potentials_from_elements_at_0_K_eV": {"Ce": -2.61, "In": -0.29}, "in_equilibrium_with": ["solid AlSb from the Materials Project", "solid CeSb from the Materials Project"]}, "unpaired_electrons": {"+1": null, "0": 1}}, "structure": {"cell": {"a": 6.335, "c": 12.634}, "sites": [["In", "4a", 0, 0, 0], ["Al", "4b", 0, 0, 0.5], ["Sb", "8d", 0.271, 0.25, 0.125]], "relaxed_in": "r²SCAN+rVV10", "starting_structure": "a calculated one from the Alexandria database"}, "ground_state": {"method": "r²SCAN+rVV10", "program": "our DFT code", "energy_above_hull_meV_per_atom": 0, "magnetic_order": "none"}, "notes_on_the_results": {"notes": ["Aligned by the mean electrostatic potential, HSE06's valence-band top lies 0.17 eV below r²SCAN+rVV10's, and its conduction-band bottom 0.07 eV above r²SCAN+rVV10's, whose gap is 1.09 eV with the supercell's settings. These values leave out spin–orbit coupling, which narrows the ground state's gap by 0.20 eV. Unless it is said below, a deep level stays put while those edges move, so its depth changes by that edge's shift.", "No negative state was found to be stable in the gap (though the crossing (0/−1) lies only 0.02 eV inside the conduction band).", "At a charge of +1, it has 6 Sb at 3.00 to 3.36 Å, 2 Al at 3.13 Å and 1 In at 3.19 Å, where In had 4 Sb at 2.82 Å (of which 1 Sb is now 4.66 Å away), and lies 2.3 Å off the site. At a charge of 0, with one unpaired electron and 95% of the atoms' spin on one Ce, it has 6 Sb at 3.04 to 3.44 Å, 2 Al at 3.21 Å and 1 In at 3.24 Å, where In had 4 Sb at 2.82 Å (of which 1 Sb is now 4.53 Å away), and lies 2.2 Å off the site.", "Where a closed shell's last filled and first empty orbitals lay close in energy and were at least partly localised, our DFT code relaxed it in r²SCAN+rVV10 both without spin and as a triplet. For the charge of +1, where they lay 0.29 eV apart, the triplet was then relaxed in VASP too, and there it lies 0.07 eV higher than the closed shell once the spread carriers have moved with the band edges (0.10 eV lower before). So the spin at +1 is unsure in r²SCAN+rVV10. For the charge of −1, where they lay 0.09 eV apart, the triplet was then relaxed in VASP too, and there it lies 0.53 eV lower than the closed shell, and so takes its place. No state with opposed spins and no net moment was sought.", "This method gives each carrier all of its band edge's move from r²SCAN to HSE06, or none of it, though a carrier may really take a part. That leaves the list of stable charges and the level (+1/0) unsettled.", "These numbers aren't settled, and are only for information. The charges that came out stable are +1 and 0. Counted from the valence-band top, the runs put the level (+1/0) at 0.00 eV.", "At a charge of +1 and 0 it has moved so far that it is really an interstitial beside a vacancy. Only the nearest neighbours are listed, so longer bonds may be left out."]}, "run_times": {"this_property": ["Our DFT code, r²SCAN single point, 2 runs (8 atoms): 6 s (36 k-points) and 11 s (147 k-points) on 4 vCPUs (AMD EPYC).", "Our DFT code, r²SCAN single point with band energies, 3 runs (8 atoms): from 6 s (36 k-points, bands at 7 k-points) to 11 s (36 k-points, bands at 39 k-points) on 4 vCPUs (AMD EPYC), summing to 26 s.", "Our DFT code, HSE06 single point with band energies (8 atoms, 75 k-points, bands at 2 k-points): 57 s on 16 vCPUs (AMD EPYC).", "Our DFT code, r²SCAN DFPT Γ-point phonons, permittivity and Born charges with their ground state (8 atoms, 5×5×5 k-mesh, further k-points of its own for the field's response): 41 s on 16 vCPUs (AMD EPYC).", "pydefect, finite-size charge corrections, 28 runs: 2 to 4 s each on 4 vCPUs, summing to 65 s.", "Our DFT code, r²SCAN+rVV10 relaxation of a supercell's atoms, to compare its spins, 4 runs (48 atoms, 1 k-point): from 62 s (2 steps) to 13 min (spin-polarised, 5 steps) on 4 vCPUs (Intel Xeon), summing to 24 min.", "Its runs, timed or not, include those on the perfect crystal, and any on an element, but not those behind its hull of competing phases."]}}